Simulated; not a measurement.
{"formula": "SrMnPF", "space_group": "P4/nmm", "property": "lattice thermal conductivity", "of": {"temperature_K": 300}, "method": {"name": "the phonons' Boltzmann equation with three-phonon, four-phonon and isotope scattering but none by spins, and wave-like tunnelling between branches, on forces from r²SCAN", "program": "The DFT code, phono3py 4.13 and FourPhonon 1.3, with our own scripts for the force constants", "known_error": "In our test of r²SCAN near 300 K on 44 crystals that are bonded in three dimensions, it lay typically 13% above single crystals' measured values and 50% above polycrystals', and one in ten was off by a factor of 2. None of those was a metal or a magnet, or held hydrogen."}, "notes": ["The crystal is taken as perfectly ordered, and any mixing of its elements on one kind of site, as in a solid solution, would usually lower the conductivity, and greatly if their masses differ widely.", "The conductivity is a mean over directions, for the perfect lattice as it is at 0 K, whether or not that survives to this temperature.", "The force constants were fitted to the forces in 90 randomly displaced supercells, with Born charges found by perturbation theory with PBEsol+U, on the crystal as relaxed in that, with a U of 3.9 eV on Mn.", "The forces are those of the antiferromagnetic state that was calculated, at 0 K. Heat that the spins carry is left out, and so is their scattering of phonons. That scattering would lower the lattice's part, above all where the spins are disordered. In our test at 300 K, MnF₂, MnO and MnTe, and NiO and Fe₂O₃ with a U, came out at 0.7 to 1.4 times their measured conductivities, but Cr₂O₃ at 3.4 times.", "The strongest bonds set the cubic forces' share, which says little of a loosely held atom.", "The carriers' medians are weighted by the heat that each mode carries, and that of the free path needn't be the product of the other two. These medians follow whichever modes still carry the heat, so more scattering can raise them.", "Branches are counted from the lowest at each wavevector.", "The phonons' mesh has 1,183 wavevectors, and a listed mode's share of the heat is that of all its equivalent wavevectors together. The modes nearest Γ also stand for the longer waves that the mesh misses, so their shares, and those of the lowest frequencies, depend on the mesh.", "Tunnelling between branches is in the conductivity, and is left out of the shares of the heat and of the medians.", "The grains' walls are taken to scatter every phonon. The values by axis within one grain have the bulk crystal's tunnelling.", "The heat capacity and the diffusivity too are the vibrations' alone.", "Wavevectors q are in the reciprocal axes of the conventional cell.", "The remaining notes are on the crystal's structure and ground state.", "r²SCAN can choose the wrong magnetic order, or give one to a crystal that really has none."], "caution": "The crystal's structure or ground state is in some doubt; see the notes after the results.", "values": {"conductivity_W_per_m_K": 8.4, "conductivity_by_axis_W_per_m_K": {"a": 10, "b": 10, "c": 5.2}, "isotopically_pure_conductivity_W_per_m_K": 8.4, "conductivity_in_100_nm_grains_W_per_m_K": 5.4, "conductivity_by_axis_within_one_100_nm_grain_W_per_m_K": {"a": 6.7, "b": 6.7, "c": 2.7}, "frequency_below_which_heat_is_carried_in_100_nm_grains_cm-1": {"50%": 90, "90%": 188}, "percent_of_heat_by_the_lowest_three_branches_in_100_nm_grains": 53, "lattice_thermal_diffusivity_mm2_per_s": 4.1, "isochoric_heat_capacity_MJ_per_m3_K": 2.07, "heat_carriers": {"median_free_path_nm": 32, "median_speed_km_per_s": 2.5, "median_lifetime_ps": 11, "percent_of_heat_capacity_that_carries_half_the_heat": 1.8}, "frequency_below_which_heat_is_carried_cm-1": {"50%": 67, "90%": 153}, "percent_of_heat_by_frequency_cm-1": {"0 to 25": 12, "25 to 50": 27, "50 to 75": 17, "75 to 100": 15, "100 to 125": 12, "125 to 150": 6, "150 to 175": 4, "175 to 200": 2, "200 to 225": 0, "225 to 250": 1, "over 250": 4}, "percent_of_heat_by_branch": {"1": 24, "2": 18, "3": 25, "4": 4, "5": 7, "6": 4, "7 to 24": 18}, "modes_that_carry_the_most_heat": [{"branch": 3, "at": "q = (1/13, 0, 0)", "equivalent_wavevectors": 4, "frequency_cm-1": 35, "speed_km_per_s": 5.3, "lifetime_ps": 87, "percent_of_heat": 5.7}, {"branch": 3, "at": "q = (0, 0, 1/7)", "equivalent_wavevectors": 2, "frequency_cm-1": 24, "speed_km_per_s": 4.6, "lifetime_ps": 190, "percent_of_heat": 3.6}, {"branch": 1, "at": "q = (1/13, 0, 1/7)", "equivalent_wavevectors": 8, "frequency_cm-1": 23, "speed_km_per_s": 2.8, "lifetime_ps": 120, "percent_of_heat": 3.3}, {"branch": 1, "at": "q = (1/13, 0, 0)", "equivalent_wavevectors": 4, "frequency_cm-1": 19, "speed_km_per_s": 2.9, "lifetime_ps": 120, "percent_of_heat": 2.5}, {"branch": 3, "at": "q = (1/13, 0, 1/7)", "equivalent_wavevectors": 8, "frequency_cm-1": 43, "speed_km_per_s": 5.0, "lifetime_ps": 23, "percent_of_heat": 2.2}, {"branch": 2, "at": "q = (1/13, 1/13, 0)", "equivalent_wavevectors": 4, "frequency_cm-1": 31, "speed_km_per_s": 3.3, "lifetime_ps": 100, "percent_of_heat": 2.2}, {"branch": 3, "at": "q = (1/13, 1/13, 0)", "equivalent_wavevectors": 4, "frequency_cm-1": 45, "speed_km_per_s": 4.8, "lifetime_ps": 44, "percent_of_heat": 2.0}, {"branch": 2, "at": "q = (1/13, 1/13, 1/7)", "equivalent_wavevectors": 8, "frequency_cm-1": 35, "speed_km_per_s": 3.2, "lifetime_ps": 41, "percent_of_heat": 1.4}], "heat_capacity_weighted_anharmonic_linewidth_percent_of_frequency": 1.1, "cubic_forces_at_classical_thermal_displacements_percent_of_harmonic": 20, "four_phonon_percent_of_heat_carrying_phonons_scattering": 7, "tunnelling_percent_of_conductivity": 2}, "structure": {"origin_choice": 2, "cell": {"a": 4.038, "c": 8.968}, "sites": [["Sr", "2c", 0.25, 0.25, 0.3419], ["Mn", "2a", 0.75, 0.25, 0], ["P", "2c", 0.25, 0.25, 0.8455], ["F", "2b", 0.75, 0.25, 0.5]], "relaxed_in": "r²SCAN", "starting_structure": "a calculated one from the Materials Project"}, "ground_state": {"method": "r²SCAN", "program": "dft", "energy_above_hull_meV_per_atom": 0, "magnetic_order": "antiferromagnetic"}, "notes_on_the_results": {"notes": ["The conductivity would be 9% higher without four-phonon scattering, and 5% lower in the relaxation-time approximation.", "Our own correction for the longest sound waves, which phono3py's mesh samples poorly, gives 11% of the conductivity.", "By the fitted force constants, the lowest optical mode at Γ is 81 cm⁻¹, moving the atoms mostly perpendicular to c, with 40% of its kinetic energy on Mn, 37% on Sr and 15% on P; and the lowest mode of the waves that double the cell, at Z, is 51 cm⁻¹, moving the atoms mostly perpendicular to c, with 83% of its kinetic energy on Sr and 16% on F.", "A separate calculation of its harmonic spectrum, by frozen waves, found no imaginary mode at its own wavevectors.", "The remaining notes are on the crystal's structure and ground state.", "Without a U, the gap in r²SCAN of a compound with moments on an open d shell can be several times too narrow."]}, "run_times": {"this_property": ["Drawing of randomly displaced supercells: 1 s on 4 vCPUs (AMD EPYC).", "r²SCAN single point, 80 runs (spin-polarised): from 9 s (32 atoms, 2×2×2 k-mesh) to 44 s (40 atoms, 3×3×3 k-mesh) on 16 vCPUs (AMD EPYC), summing to 24 min.", "r²SCAN single point, 14 runs (24 atoms, 12 k-points, spin-polarised): 22 to 26 s each on 4 vCPUs (AMD EPYC), summing to 5.6 min.", "PBEsol+U single point, 2 runs (8 atoms, spin-polarised): 9 s (64 k-points) and 16 s (294 k-points) on 4 vCPUs (AMD EPYC).", "PBEsol+U relaxation (8 atoms, 64 k-points, spin-polarised, 7 steps): 14 s on 4 vCPUs (AMD EPYC).", "PBEsol+U single point with band energies, 2 runs (8 atoms, 294 k-points, spin-polarised): 14 s (bands at 6 k-points) and 24 s (bands at 64 k-points) on 4 vCPUs (AMD EPYC).", "PBEsol+U DFPT permittivity and Born charges with their ground state (8 atoms, 100 k-points, 864-point k-mesh for the field's response in a reduced basis, 1,568-point k-mesh for the sum of the electric susceptibility, spin-polarised): 2.9 min on 16 vCPUs (AMD EPYC).", "phono3py and FourPhonon, phonon Boltzmann transport with three-phonon scattering and randomly sampled four-phonon processes, after a fit of force constants to given forces (8 atoms, 1,183 three-phonon q-points): 2.3 min on 16 vCPUs (AMD EPYC).", "Together these used 8.2 vCPU-hours."]}}